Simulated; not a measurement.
{"formula": "W2C", "space_group": "Pbcn", "property": "dilute substitutional solute", "of": {"solute": "Sb"}, "method": {"name": "r²SCAN supercell, relaxed in a fixed cell and corrected for its strain", "program": "dft", "known_error": "In pure non-magnetic metals, plain r²SCAN missed 22 measured heats of solution by 0.13 eV on average and up to 0.5, 32 changes of volume by 0.6 Å³ and up to 3.8, with transition metals' the worst, and 18 bindings with a vacancy by 0.07 eV and up to 0.2, and all three heats at saturation were 0.3 to 0.7 eV too high; no compound was checked."}, "notes": ["One atom of Sb took the place of one of W or C in a supercell of 48 atoms that repeats every 9.3 Å, and the atoms were relaxed in the fixed cell. Each of two unlike sites was calculated.", "No site between the atoms was calculated. Each relaxation kept its starting symmetry, so a lower form with less would have been missed. Zero-point motion and the entropy of vibrations are left out.", "The values leave out spin–orbit coupling."], "values": {"replaces": "W", "heat_of_solution_from_its_element_eV": 4.85, "chemical_potential_of_the_replaced_atom_for_that_heat_from_its_element_eV": 0.0, "heat_of_solution_at_saturation_eV": 4.85, "change_of_volume_Å3_per_solute_atom": 5.8}, "structure": {"cell": {"a": 4.716, "b": 6.079, "c": 5.207}, "sites": [["W", "8d", 0.244, 0.1232, 0.0811], ["C", "4c", 0, 0.3788, 0.25]], "relaxed_in": "r²SCAN", "starting_structure": "a calculated one from the Materials Project"}, "ground_state": {"method": "r²SCAN", "program": "dft", "energy_above_hull_meV_per_atom": 110, "magnetic_order": "none"}, "notes_on_the_results": {"notes": ["Its heat of solution on W is 4.85 eV, counted from rhombohedral Sb (space group R-3m). That is for the growth of the host that favours the solute most, with a chemical potential, counted from the element at 0 K, of 0.00 eV for W, in equilibrium with solid WC from the Materials Project. It would be 7.83 eV on C, in the growth that favours each. None of the compounds of Sb that were calculated would form first in that growth, so the heat at saturation is the same. The higher that is, the less dissolves. The host lies 110 meV per atom above its competing phases, which set the chemical potentials. Its own atoms' are on average that much higher, and one element's may be several times that, which would shift the heats.", "Relaxing moves the nearest atoms: 3 C by 0.15 Å outwards on average. By the cell's stress and the host's bulk modulus, each atom of Sb would swell the crystal by 5.8 Å³, or 46% of a mean atom's volume. For the fixed cell's strain, 0.04 eV has been taken off its energy there. No moment was put on the solute."]}, "run_times": {"this_property": ["Choice of a supercell: 2 s on 16 vCPUs (AMD EPYC).", "r²SCAN single point, 7 runs: from 10 s (12 atoms, 1,024 k-points) to 4.8 min (48 atoms, 256 k-points) on 16 vCPUs (AMD EPYC), summing to 9.6 min.", "r²SCAN relaxation in a fixed cell, 4 runs (48 atoms, 3×3×3 k-mesh): from 32 s (5 steps) to 66 s (10 steps) on 16 vCPUs (AMD EPYC), summing to 3.6 min.", "Together these used 3.5 vCPU-hours.", "Its runs, timed or not, include those on the perfect crystal, but not any shared ones behind its elements' energies and its competing phases."]}}